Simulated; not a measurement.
{"material": "amorphous Nb₂₅Ni₂₅Ti₂₅Zr₂₅", "nominal_atomic_percent": {"Nb": 25.0, "Ni": 25.0, "Ti": 25.0, "Zr": 25.0}, "how_its_cells_were_made": "The learned potential PET-MAD-S 1.6 cooled 6 melts of about 96 atoms (starting temperature 1800 to 2200 K) at 14 to 17 K/ps, with its pressure corrected to DFT's, to 45% of their starting temperature, and then to 300 K in a few ps. VASP, in r²SCAN at one k-point, without spin, then relaxed each glass's atoms and volume at 0 K. So fast a quench leaves more disorder than a real glass has, and the composition may really crystallise or unmix.", "cell": "Number 4 of 6. One cell's values scatter about the glass's.", "atoms_in_the_cell": {"Nb": 24, "Ni": 24, "Ti": 24, "Zr": 24}, "structure": {"method": "A learned potential's quench, relaxed in r²SCAN by VASP.", "cubic_cell_side_angstrom": 11.825, "positions_angstrom": {"Nb": [[5.19, 1.54, 10.39], [5.26, 7.38, 10.82], [5.48, 0.61, 7.66], [11.77, 8.72, 6.52], [9.82, 0.98, 11.8], [1.7, 5.18, 8.98], [7.01, 6.37, 3.85], [6.96, 4.22, 1.86], [4.64, 5.87, 1.57], [4.96, 4.45, 3.88], [4.15, 9.91, 6.84], [0.2, 6.85, 3.73], [9.04, 10.02, 0.03], [6.51, 9.55, 0.31], [10.18, 7.85, 10.7], [11.1, 9.92, 4.41], [1.49, 8.85, 11.33], [5.73, 4.56, 11.06], [10.11, 1.4, 9.1], [3.28, 0.6, 2.35], [0.12, 6.16, 0.0], [4.83, 8.12, 4.54], [0.43, 7.65, 8.99], [2.56, 4.0, 6.39]], "Ni": [[9.7, 4.92, 4.71], [3.16, 8.15, 9.33], [9.7, 7.6, 7.79], [5.85, 7.97, 2.15], [3.23, 0.51, 8.96], [0.86, 2.18, 5.8], [1.87, 7.33, 1.85], [2.47, 2.08, 11.01], [10.9, 3.48, 1.12], [9.35, 3.76, 8.5], [0.57, 0.63, 10.09], [3.63, 10.74, 4.25], [10.92, 1.16, 4.26], [5.32, 7.89, 8.12], [4.99, 2.86, 5.96], [4.24, 5.83, 9.05], [11.68, 3.55, 7.8], [5.64, 10.53, 2.8], [7.14, 1.57, 5.75], [6.85, 1.94, 0.66], [1.77, 10.52, 6.03], [3.29, 4.38, 11.11], [9.6, 5.37, 11.55], [6.57, 10.18, 7.73]], "Ti": [[2.74, 6.63, 11.3], [6.95, 8.09, 6.2], [7.45, 11.78, 10.31], [7.42, 3.87, 4.89], [8.59, 5.63, 6.83], [0.7, 1.4, 1.37], [2.85, 2.79, 3.82], [2.53, 11.57, 11.46], [2.15, 8.92, 4.25], [4.41, 2.85, 1.11], [11.62, 10.77, 11.66], [1.29, 10.47, 2.01], [6.13, 10.78, 5.2], [3.33, 0.97, 6.12], [5.21, 11.79, 0.64], [9.05, 9.71, 6.31], [8.7, 0.08, 4.61], [7.74, 11.77, 1.72], [10.57, 5.53, 9.21], [9.63, 7.35, 4.85], [1.3, 0.33, 4.2], [8.28, 0.21, 7.51], [1.41, 1.96, 8.23], [10.47, 11.53, 2.35]], "Zr": [[11.75, 5.66, 6.46], [7.68, 8.71, 9.31], [7.98, 9.2, 3.33], [10.27, 10.33, 9.12], [3.98, 3.22, 8.71], [11.27, 0.02, 6.72], [10.87, 8.49, 1.83], [4.74, 10.2, 9.87], [9.74, 5.5, 2.3], [9.84, 2.66, 6.15], [7.02, 3.03, 8.04], [7.72, 6.96, 0.53], [2.64, 5.89, 4.17], [0.04, 3.62, 3.79], [8.47, 3.25, 11.0], [5.83, 1.53, 3.52], [1.68, 10.34, 8.66], [5.35, 5.6, 6.62], [1.83, 4.29, 1.4], [2.66, 7.35, 6.96], [7.4, 5.83, 9.29], [9.03, 2.37, 2.71], [0.1, 3.23, 10.66], [3.74, 9.13, 1.46]]}}, "density": {"method": "The volume that VASP's r²SCAN gave after the learned potential's quench.", "known_error": "Against 31 measured amorphous metals it was 3% high on average, and its root-mean-square error in a change was 9%.", "g_per_cm3": 7.01}, "resistivity": {"method": "Calculated by the Kubo–Greenwood formula, in r²SCAN without spin, by our plane-wave PAW DFT code, at 500 eV on a shifted 3×3×3 mesh. The formula's delta function is broadened to a half-width of 0.1 eV at 1/e of its height. The conductivity is averaged over the axes. The structure is VASP's relaxed one, with no thermal motion, so the temperature enters only by the Fermi function. Spin–orbit coupling, localisation beyond the cell, and a real sample's impurities, voids and surfaces are left out.", "known_error": "It narrowly missed our bar on 93 measured amorphous metals with under 40% of Mn, Fe and Co. It was about 10% low on average, and the root-mean-square error of the logarithm was 26% (32% among films), against 53% for one constant. By a split made afterwards, the 71 that are based on transition metals give 21% against 28%, with 83% of clearly different pairs in the right order, where our bar is 85%. All ten that measure over 300 µΩ cm came out at 0.4 to 0.7 of that. Only one of the 93 held nitrogen, and none was a boride or phosphide of an early transition metal.", "at_300_k_microohm_cm": 144.0, "at_other_broadenings_microohm_cm": {"0.05 eV": 145.0, "0.2 eV": 141.0, "0.4 eV": 139.0}, "notes_on_the_results": {"cautions": ["Among the checked alloys that were calculated at 100 to 200 µΩ cm, one constant did as well as this method (22%), so a small difference from another such alloy may not be real."]}}, "density_of_states": {"method": "Our sums over the same levels, in r²SCAN without spin, by our plane-wave PAW DFT code, each broadened by exp(−x²/s²) with s = 0.15 eV, and counting both spins.", "known_error": "It wasn't checked against measurements. A measured Sommerfeld coefficient is larger than the bare one, by the electrons' coupling to vibrations and spins.", "at_the_fermi_level_per_ev_and_atom": 1.0}, "run_times": ["r²SCAN ground state and Kubo–Greenwood sums in our DFT code (96 atoms): 356 s on 16 vCPUs (AMD EPYC)."]}